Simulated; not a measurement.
{"series": "The step along [011] on Cu(100)", "what_changes": "the terraces' width", "about": "These values are gathered from the members' own records, and the series may have further members that aren't given here. A pair of members is compared in the methods that have both. The methods disagree on it if two put it in opposite orders, each by more than any stated margin, and it's otherwise too close to tell if one is within that margin. Signs are counted likewise. A percentage is null where the mean size is within the margin. Agreement between methods doesn't show that they're right.", "quantities": [{"quantity": "the step's energy, in meV/Å", "methods_and_checks": ["Single points in VASP on PBEsol's structures, each stretched to the method's own bulk lattice, at 0 K and with no reconstruction. The slabs are about 18 Å thick, with 0.3 eV of smearing. The method missed our check against 13 measured step energies: r²SCAN+rVV10 was within 20% on Cu, Ag, Pt and Pb, but far off on TiN(111) and Nb(110). Its dipoles were 28% and 76% under two measured ones."], "members": [{"member": "3.8 Å, on (3 -1 1)", "note": "The thinner slab moves PBEsol's dipole of 0.033 debye by 0.012, so the dipoles are only rough.", "r²SCAN+rVV10": 79.4, "PBEsol": 73.8, "RPBE": 53.7, "LDA": 79.3}, {"member": "6.3 Å, on (5 -1 1)", "note": "The thinner slab moves PBEsol's dipole of 0.030 debye by 0.009, so the dipoles are only rough.", "r²SCAN+rVV10": 73.5, "PBEsol": 68.7, "RPBE": 49.1, "LDA": 73.8}, {"member": "8.8 Å, on (7 -1 1)", "note": "The thinner slab moves PBEsol's dipole of 0.041 debye by 0.013, so the dipoles are only rough.", "r²SCAN+rVV10": 71.0, "PBEsol": 66.0, "RPBE": 48.6, "LDA": 70.5}, {"member": "13.9 Å, on (11 -1 1)", "r²SCAN+rVV10": 70.9, "PBEsol": 64.8, "RPBE": 46.3, "LDA": 69.1}], "agreement": {"margin": 3.0, "all methods": {"on_each_member's_sign": {"agree": 4, "disagree": 0}, "on_each_pair's_order": {"agree": 3, "disagree": 0, "too_close_to_tell": 3}}, "PBEsol against r²SCAN+rVV10": {"on_each_member's_sign": {"agree": 4, "disagree": 0}, "on_each_pair's_order": {"agree": 3, "disagree": 0, "too_close_to_tell": 3}, "mean_difference": -5.38, "mean_absolute_difference_as_percent_of_the_mean_size": 7.3, "mean_absolute_difference_in_changes_between_members_as_percent_of_their_mean_size": 16.1}, "RPBE against r²SCAN+rVV10": {"on_each_member's_sign": {"agree": 4, "disagree": 0}, "on_each_pair's_order": {"agree": 3, "disagree": 0, "too_close_to_tell": 3}, "mean_difference": -24.3, "mean_absolute_difference_as_percent_of_the_mean_size": 32.9, "mean_absolute_difference_in_changes_between_members_as_percent_of_their_mean_size": 36.1}, "LDA against r²SCAN+rVV10": {"on_each_member's_sign": {"agree": 4, "disagree": 0}, "on_each_pair's_order": {"agree": 3, "disagree": 0, "too_close_to_tell": 3}, "mean_difference": -0.525, "mean_absolute_difference_as_percent_of_the_mean_size": 0.9, "mean_absolute_difference_in_changes_between_members_as_percent_of_their_mean_size": 23.9}}}, {"quantity": "the step's dipole, in debye for each period", "methods_and_checks": ["Single points in VASP on PBEsol's structures, each stretched to the method's own bulk lattice, at 0 K and with no reconstruction. The slabs are about 18 Å thick, with 0.3 eV of smearing. The method missed our check against 13 measured step energies: r²SCAN+rVV10 was within 20% on Cu, Ag, Pt and Pb, but far off on TiN(111) and Nb(110). Its dipoles were 28% and 76% under two measured ones."], "members": [{"member": "3.8 Å, on (3 -1 1)", "note": "The thinner slab moves PBEsol's dipole of 0.033 debye by 0.012, so the dipoles are only rough.", "r²SCAN+rVV10": 0.034, "PBEsol": 0.033, "RPBE": 0.031, "LDA": 0.031}, {"member": "6.3 Å, on (5 -1 1)", "note": "The thinner slab moves PBEsol's dipole of 0.030 debye by 0.009, so the dipoles are only rough.", "r²SCAN+rVV10": 0.029, "PBEsol": 0.03, "RPBE": 0.023, "LDA": 0.03}, {"member": "8.8 Å, on (7 -1 1)", "note": "The thinner slab moves PBEsol's dipole of 0.041 debye by 0.013, so the dipoles are only rough.", "r²SCAN+rVV10": 0.043, "PBEsol": 0.041, "RPBE": 0.035, "LDA": 0.039}, {"member": "13.9 Å, on (11 -1 1)", "r²SCAN+rVV10": 0.038, "PBEsol": 0.036, "RPBE": 0.032, "LDA": 0.033}], "agreement": {"margin": 0.02, "all methods": {"on_each_member's_sign": {"agree": 4, "disagree": 0}, "on_each_pair's_order": {"agree": 0, "disagree": 0, "too_close_to_tell": 6}}, "PBEsol against r²SCAN+rVV10": {"on_each_member's_sign": {"agree": 4, "disagree": 0}, "on_each_pair's_order": {"agree": 0, "disagree": 0, "too_close_to_tell": 6}, "mean_difference": -0.001, "mean_absolute_difference_as_percent_of_the_mean_size": 4.2, "mean_absolute_difference_in_changes_between_members_as_percent_of_their_mean_size": null}, "RPBE against r²SCAN+rVV10": {"on_each_member's_sign": {"agree": 4, "disagree": 0}, "on_each_pair's_order": {"agree": 0, "disagree": 0, "too_close_to_tell": 6}, "mean_difference": -0.00575, "mean_absolute_difference_as_percent_of_the_mean_size": 16.0, "mean_absolute_difference_in_changes_between_members_as_percent_of_their_mean_size": null}, "LDA against r²SCAN+rVV10": {"on_each_member's_sign": {"agree": 4, "disagree": 0}, "on_each_pair's_order": {"agree": 0, "disagree": 0, "too_close_to_tell": 6}, "mean_difference": -0.00275, "mean_absolute_difference_as_percent_of_the_mean_size": 9.0, "mean_absolute_difference_in_changes_between_members_as_percent_of_their_mean_size": null}}}]}